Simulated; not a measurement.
{"material": "PtGe₂ on GaN(10-10)", "family": "contacts to nitride semiconductors", "design": {"semiconductor": "GaN", "face": "(10-10)", "contact": "PtGe2"}, "name": "PtGe₂ on GaN(10-10)", "semiconductor": "GaN", "semiconductor_face": "(10-10)", "contact": "PtGe2", "contact_structure": "CaCl₂ type", "contact_space_group": "Pnnm", "spin": "none, so any magnetic order is left out", "terminating_element": null, "segregated_element": null, "method": "Periodic cells of alternating semiconductor and contact, each with two interfaces and its own orientation of the contact, which takes the strain. The learned potential PET-MAD chose each cell's endings and arrangement. Our DFT code then relaxed all but the semiconductor's middle in r²SCAN (PAW, 480 eV). A barrier joins r²SCAN's Fermi level to the bulk's HSE06 band edges through the electrostatic potential in that middle, with spin–orbit coupling in the valence edge. It and the interface energy are means of the cell's two interfaces. The interface energy is against the bulk semiconductor and the strained contact, whose strain energy is the learned potential's, at the chemical potentials given, which are in the middle of any range that is left free, and against the pure element for any added atoms. That with no reservoir has each cell at the potentials that favour it least, of those that the two crystals allow. A relaxation has settled once its forces are under 0.12 eV/Å and the next step promises under 0.03 eV, or once they are under 0.35 eV/Å and two steps have gained under 0.03 eV.", "check_against_measurements": {"summary": "This method failed its comparison with measurements on such contacts. Against published electron barriers of 13 contacts on GaN and AlN, it was 1.16 eV off (root mean square), though studies of n-type and p-type layers differ by more than that among themselves. Within one study, the difference between two contacts was 1.00 eV off, which is worse than the 0.42 eV of predicting none. AlGaN₂, BN, most compounds and interface energies are unchecked. That comparison came before the search was made to favour stoichiometric faces, and a rerun of most of its cases was still worse than predicting none. The calculated gaps of GaN and AlN are 3.15 and 5.61 eV, against a measured 3.43 (Liu et al., MRS Proceedings) and 6.02 (Physical Review B 82, 075208, 2010). So these values are this method's, and aren't known to be a real contact's.", "properties": {}}, "notes": ["with one cell, the barrier is that of the arrangement found, and another search could give a different one", "every interface is clean and at 0 K; the search lets the outer 3 to 4 Å of each crystal mix, which for a reactive metal can take up most or all of the contact, as that may be only 11 Å thick", "the search is short and can miss the lowest arrangement, and the barriers have no image lowering or band bending", "the k-mesh is shifted to leave out the zone's centre, so states at a band's very edge aren't sampled; a negative barrier means that the Fermi level lies in the band, and its size is rough", "VASP supplied the band edges' small steps from the k-mesh to the true extrema, and the spin–orbit shift", "in choosing the cells, any more or less N than a stoichiometric face has was priced at whichever end of the semiconductor's range of chemical potentials favours it least"], "electron_barrier_eV": 1.0, "hole_barrier_eV": 2.16, "hse06_band_gap_eV": 3.15, "interface_energy_J_per_m2": 1.4, "interface_energy_with_no_reservoir_J_per_m2": 1.4, "values_are": "means over the cells", "cells_without_a_result": 0, "barrier_standard_error_eV": 0.27, "barrier_standard_error_is": "from the 0.27 eV by which such a contact's cells usually scatter", "chemical_potentials_against_the_elements_eV": {"Ga": -0.65, "N": -0.65, "Pt": -0.49, "Ge": -0.24}, "cells": [{"contact_face": "(010)", "contact_strains_percent": [3.4, -6.3], "area_angstrom2": 33.1, "formula": "Ga32Ge14N32Pt7", "electron_barrier_eV": 1.0, "hole_barrier_eV": 2.16, "interface_energy_J_per_m2": 1.4, "k_mesh": [6, 6, 1], "largest_force_eV_per_angstrom": 0.058, "relaxation_settled": true, "thickest_mixed_layer_angstrom": 0.0, "contact_atoms": 21, "contact_atoms_over_3.6_angstrom_from_the_semiconductors": 12, "structure_from_the_learned_potential": {"lattice_angstrom": [[3.188, 5.194, 0.0], [-3.188, 5.194, 0.0], [0.193, -3.196, 33.993]], "species": ["Ge", "Ge", "Pt", "Pt", "Ge", "Ge", "Ge", "Ga", "Ga", "N", "N", "N", "N", "Ga", "Ga", "Ga", "Ga", "N", "N", "N", "N", "Ga", "Ga", "Ga", "N", "Ga", "N", "Ga", "N", "Ga", "N", "Ga", "N", "Ga", "N", "Ga", "N", "Ga", "N", "Ga", "N", "Ga", "N", "Ga", "N", "Ga", "N", "Ga", "N", "Ga", "N", "Ga", "N", "Ga", "N", "Ga", "Ga", "N", "N", "N", "Ga", "N", "Ga", "Ga", "N", "Ga", "N", "N", "Ga", "N", "Ga", "Ge", "Ge", "Pt", "Pt", "Ge", "Pt", "Ge", "Ge", "Ge", "Ge", "Pt", "Pt", "Ge", "Ge"], "cartesian_positions_angstrom": [[1.49, 6.84, -14.813], [-0.668, 5.091, -14.261], [0.083, 2.874, -13.53], [1.47, 5.468, -12.647], [-2.316, 5.8, -12.537], [-1.188, 8.311, -11.958], [1.35, 7.858, -11.924], [1.582, 5.232, -10.146], [-1.624, 5.22, -10.17], [-1.595, 3.216, -10.098], [1.636, 3.246, -10.059], [-0.028, 5.823, -9.215], [-0.015, 0.638, -9.186], [0.021, 2.58, -9.206], [0.005, 7.771, -9.134], [-0.008, 5.181, -7.356], [-0.006, 10.387, -7.346], [0.004, 3.229, -7.372], [0.007, 8.43, -7.332], [-1.596, 5.83, -6.442], [1.585, 5.828, -6.444], [1.604, 7.784, -6.427], [-1.596, 7.786, -6.428], [1.593, 5.194, -4.592], [1.593, 3.238, -4.603], [-1.594, 5.194, -4.592], [-1.592, 3.238, -4.603], [0.0, 2.599, -3.682], [0.0, 0.642, -3.682], [0.0, 7.792, -3.682], [0.0, 5.836, -3.682], [0.0, 0.002, -1.841], [0.0, 8.433, -1.841], [0.0, 5.196, -1.841], [0.0, 3.239, -1.841], [1.594, 2.599, -0.92], [-1.594, 5.836, -0.92], [-1.594, 2.599, -0.92], [1.594, 5.836, -0.92], [-1.594, 5.196, 0.92], [-1.594, 3.239, 0.92], [1.594, 5.196, 0.92], [1.594, 3.239, 0.92], [0.0, 7.792, 1.841], [0.0, 5.836, 1.841], [0.0, 2.599, 1.841], [0.0, 0.642, 1.841], [0.0, 5.196, 3.682], [0.0, 3.239, 3.682], [0.0, 0.002, 3.682], [0.0, 8.433, 3.682], [-1.592, 2.599, 4.595], [1.595, 5.837, 4.603], [1.594, 2.601, 4.593], [-1.597, 5.838, 4.598], [-1.604, 5.193, 6.423], [1.597, 5.201, 6.433], [1.596, 3.246, 6.439], [-1.584, 3.237, 6.445], [-0.014, 5.842, 7.332], [0.002, 7.8, 7.343], [0.004, 0.641, 7.373], [0.014, 2.595, 7.358], [-0.019, 5.192, 9.136], [0.011, 8.438, 9.18], [-0.012, 10.379, 9.211], [0.035, 3.244, 9.214], [1.556, 5.859, 10.022], [1.61, 7.826, 10.11], [-1.612, 5.838, 10.146], [-1.561, 7.842, 10.207], [-1.2, 5.184, 11.915], [1.267, 5.641, 11.924], [-0.876, 8.758, 12.427], [-1.551, 2.776, 12.613], [0.632, 2.291, 13.507], [-2.347, 5.054, 14.132], [1.082, 7.923, 15.052], [-0.415, 5.943, 15.33], [1.035, 2.781, 15.989], [2.985, 5.308, 16.429], [0.61, 4.821, 17.302], [-1.109, 2.334, 17.319], [-0.318, 7.078, 17.837], [-1.798, 4.588, 18.242]]}, "structure_relaxed_in_r2scan": {"lattice_angstrom": [[3.188, 5.194, 0.0], [-3.188, 5.194, 0.0], [0.187, -3.156, 34.004]], "species": ["Ge", "Ge", "Pt", "Pt", "Ge", "Ge", "Ge", "Ga", "Ga", "N", "N", "N", "N", "Ga", "Ga", "Ga", "Ga", "N", "N", "N", "N", "Ga", "Ga", "Ga", "N", "Ga", "N", "Ga", "N", "Ga", "N", "Ga", "N", "Ga", "N", "Ga", "N", "Ga", "N", "Ga", "N", "Ga", "N", "Ga", "N", "Ga", "N", "Ga", "N", "Ga", "N", "Ga", "N", "Ga", "N", "Ga", "Ga", "N", "N", "N", "Ga", "N", "Ga", "Ga", "N", "Ga", "N", "N", "Ga", "N", "Ga", "Ge", "Ge", "Pt", "Pt", "Ge", "Pt", "Ge", "Ge", "Ge", "Ge", "Pt", "Pt", "Ge", "Ge"], "cartesian_positions_angstrom": [[1.51, 6.863, -14.815], [-0.669, 5.048, -14.254], [0.131, 2.836, -13.523], [1.411, 5.514, -12.635], [-2.306, 5.773, -12.536], [-1.181, 8.365, -11.962], [1.348, 7.911, -11.937], [1.568, 5.25, -10.139], [-1.629, 5.233, -10.181], [-1.591, 3.232, -10.084], [1.643, 3.264, -10.055], [-0.036, 5.838, -9.203], [-0.022, 0.65, -9.185], [0.023, 2.592, -9.217], [0.012, 7.786, -9.134], [-0.011, 5.187, -7.36], [-0.008, 10.396, -7.353], [0.006, 3.236, -7.37], [0.007, 8.44, -7.324], [-1.599, 5.837, -6.438], [1.584, 5.836, -6.44], [1.604, 7.79, -6.431], [-1.597, 7.792, -6.431], [1.592, 5.196, -4.599], [1.593, 3.241, -4.597], [-1.594, 5.196, -4.598], [-1.591, 3.24, -4.597], [0.0, 2.599, -3.682], [0.0, 0.642, -3.682], [0.0, 7.792, -3.682], [0.0, 5.836, -3.682], [0.0, 0.002, -1.841], [0.0, 8.433, -1.841], [0.0, 5.196, -1.841], [0.0, 3.239, -1.841], [1.594, 2.599, -0.92], [-1.594, 5.836, -0.92], [-1.594, 2.599, -0.92], [1.594, 5.836, -0.92], [-1.594, 5.196, 0.92], [-1.594, 3.239, 0.92], [1.594, 5.196, 0.92], [1.594, 3.239, 0.92], [0.0, 7.792, 1.841], [0.0, 5.836, 1.841], [0.0, 2.599, 1.841], [0.0, 0.642, 1.841], [0.0, 5.196, 3.682], [0.0, 3.239, 3.682], [0.0, 0.002, 3.682], [0.0, 8.433, 3.682], [-1.592, 2.597, 4.6], [1.596, 5.836, 4.6], [1.594, 2.598, 4.597], [-1.597, 5.836, 4.595], [-1.6, 5.186, 6.426], [1.602, 5.194, 6.435], [1.6, 3.24, 6.435], [-1.58, 3.231, 6.444], [-0.009, 5.838, 7.327], [0.003, 7.794, 7.351], [0.008, 0.634, 7.368], [0.019, 2.587, 7.366], [-0.006, 5.184, 9.135], [0.018, 8.431, 9.182], [-0.006, 10.37, 9.213], [0.046, 3.236, 9.209], [1.567, 5.851, 10.018], [1.622, 7.825, 10.124], [-1.599, 5.833, 10.14], [-1.552, 7.836, 10.222], [-1.208, 5.148, 11.911], [1.248, 5.65, 11.925], [-0.91, 8.753, 12.454], [-1.59, 2.773, 12.613], [0.573, 2.299, 13.527], [-2.344, 5.088, 14.119], [1.079, 7.974, 15.056], [-0.408, 5.983, 15.306], [1.022, 2.793, 15.999], [2.996, 5.352, 16.437], [0.635, 4.846, 17.283], [-1.13, 2.37, 17.333], [-0.317, 7.083, 17.872], [-1.793, 4.594, 18.251]]}}], "run_times": ["structure search with the learned potential PET-MAD (85 atoms): 569 s on 16 vCPUs (AMD EPYC).", "r²SCAN relaxation in our DFT code (85 atoms): 157 s on 16 vCPUs (AMD EPYC).", "r²SCAN single point in our DFT code (85 atoms): 299 s on 16 vCPUs (AMD EPYC)."]}